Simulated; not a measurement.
{"step": "AlHF* → AlF* + H*", "face": "Mo(110)", "about": "Part of a network of reactions for the thermal atomic layer deposition of Mo on itself. The slab was cut from the crystal at rev-vdW-DF2's lattice (a = 3.149 Å), and is 6.7 Å thick, with its lowest 50% of atoms held. In rev-vdW-DF2's tests of this slab with Cl, CO and an adatom, a finer k-mesh than the energies' moved an energy of adsorption by up to 0.03 eV (1.5%), a wider cell (where the site was the same) by 0.02 eV (0.8%), and more held layers by 0.02 eV (0.9%), where the percentages are of those energies' mean size. ", "method": "Plane-wave PAW DFT in our DFT code. rev-vdW-DF2 made the structures and vibrations, from starts that learned potentials proposed, and r²SCAN+rVV10, optB88-vdW and RPBE are single points on those structures. optB88-vdW is close kin to rev-vdW-DF2, so their agreement shows little, and RPBE has no dispersion, so it binds large fragments too weakly. A star marks what is adsorbed. Each fragment is alone in its cell on a clean face, where a film that grows is crowded and rough. Energies are electronic, with no zero-point energy unless they say so. The slab is Mo64, with its lowest 32 atoms held, in a cell of 1.12 nm² by 22.5 Å, with a dipole correction. Its k-mesh is 2×2 shifted for structures and 3×3 for energies, which are extrapolated from a Gaussian smearing of 0.2 eV. Each energy had a search for lower electronic states. rev-vdW-DF2's also tested for a magnet, and the other methods have spin only where it found one. Wavenumbers are with the slab held still, so by the reduced mass the stretch of a bond to one of its atoms is too low, by up to about half where that atom is much the lighter. Reactants and products are each at their lowest found, and apart, from runs that aren't among those timed here. Atoms count as bonded within 1.22 times the sum of their covalent radii plus 0.1 Å, and hollows of different stacking aren't told apart.", "search": "The learned potential PET-MAD began 18 scans and 40 guesses with the bonds half made, and refined the lowest, which it also tried at 24 other places. Another learned potential climbed from 32 copies of the lowest tops. DFT tried 2 of the lowest paths, and a lower one may exist. Moves between sites and conformers are taken to be faster than the step. One calculator jumped between all these structures, which is the likely cause of any warning on its trajectory's energy.", "known_errors": ["Against 15 barriers of small molecules on Ru, Rh, Ir and NiAl, derived from measurements (three are those of functionals that match molecular beams, one of them RPBE), the mean absolute error was 0.41 eV (46% of the mean size) in rev-vdW-DF2, 0.50 (55%) in r²SCAN+rVV10, 0.35 (39%) in optB88-vdW and 0.16 (18%) in RPBE. On average rev-vdW-DF2 put the 7 from the gas 0.56 eV (77%) too low, the 5 splittings on the surface 0.29 eV (31%) too low and the 3 recombinations 0.28 eV (22%) too high. In rev-vdW-DF2, 29 differences between them of over 0.2 eV (0.87 on average) were 58% off, and 86% had the right sign. So rev-vdW-DF2 missed our pass mark (0.2 eV and 25%, with differences under 50% off and 85% right in sign). RPBE met it. Trends between faces are barely tested. No measured case had a halogen, a precursor or a large ligand, or was on Mo or a silicide.", "In all 26 whole reactions that were checked against tabulated enthalpies (of metal halides, carbonyls and RuO₄), all four methods put the way from the gaseous precursor to the film too far uphill, by a mean 1.6 to 1.9 eV a molecule (47% to 57% of the mean size). Their spread doesn't show this error, and how it's shared among the steps is unknown.", "A random 162 steps were searched again on PET-MAD alone, about three times as hard and from another seed. In rev-vdW-DF2 its top was over 0.1 eV lower (about 14% of a typical barrier) in 24, and that much higher in 11. Only 10 of the lower ones were converged saddles that lead to the products, and those were at most 0.5 eV lower.", "As a test of the program alone, VASP made r²SCAN+rVV10 single points on the same structures for 1099 steps of smaller fragments without spin. Its barriers differed from our DFT code's by a mean 0.004 eV (0.6% of their mean size), and by at most 0.03."], "outcome": "The top is a saddle that was converged on DFT's forces, with a negative curvature along its mode. DFT relaxations from its two sides gave the structures before and after it. Those could stop at 0.05 eV/Å, so either may be a shelf and no true minimum.", "top_above_the_reactants_eV": {"rev-vdW-DF2": 0.04, "r²SCAN+rVV10": 0.05, "optB88-vdW": 0.05, "RPBE": 0.04, "range": "0.01 eV, of values near zero (0.01 eV without RPBE)"}, "reaction_energy_eV": {"rev-vdW-DF2": -0.33, "r²SCAN+rVV10": -0.37, "optB88-vdW": -0.31, "RPBE": -0.32, "range": "0.06 eV, 18% of their mean size (0.06 eV without RPBE)", "signs": "agree"}, "rates": {"about": "By transition-state theory, at kT/h over the highest in free energy of the top and the two sides, with no tunnelling, diffusion or count of equivalent paths. Where two fragments meet, a constant is per site, and is to be multiplied by both coverages. The adsorbate's atoms vibrate harmonically on a rigid slab, with imaginary modes and those under 50 cm⁻¹ raised to that, which understates the entropy of what is loosely bound.", "°C": [200, 300, 400], "forward": "In every method its free energy only falls, so it's at the theory's ceiling of kT/h, about 1e13 per s.", "backward": {"rev-vdW-DF2_zero_point_change_to_the_top_eV": -0.05, "rev-vdW-DF2_prefactor_over_the_top_at_300_°C_per_s": "1.9e+13", "log10_rate_constant_per_s": {"rev-vdW-DF2": [9.6, 10.3, 10.8], "r²SCAN+rVV10": [9.1, 9.9, 10.5], "optB88-vdW": [9.8, 10.5, 11.0], "RPBE": [9.8, 10.5, 10.9], "range": [0.7, 0.6, 0.5], "range_without_RPBE": [0.7, 0.6, 0.5]}}}, "in_rev-vdW-DF2": {"apart": {"AlHF*": "Al to 3 Mo; H to 1 Mo", "AlF*": "Al to 4 Mo", "H*": "H to 3 Mo"}, "along_the_path": {"before": {"eV_against_the_top_on_the_structures_mesh": -0.02, "parting_Al1–H3_Å": 1.89, "bonded": "Al to 3 Mo; H to 1 Mo"}, "top": {"eV_against_the_top_on_the_structures_mesh": 0.0, "parting_Al1–H3_Å": 2.19, "bonded": "Al to 3 Mo; H to 1 Mo"}, "after": {"eV_against_the_top_on_the_structures_mesh": -0.44, "parting_Al1–H3_Å": 3.87, "bonded": "Al to 4 Mo; H to 3 Mo"}}, "at_the_top": {"bonds_to_the_slab_Å": {"Al1–Mo(s)": [2.56, 2.77, 2.78], "H3–Mo(s)": [1.8]}, "own_bonds_Å": {"Al1–F2": 1.66}, "bader_charge_e": 0.01, "bader_charges_e": {"Al1": 1.32, "F2": -0.88, "H3": -0.43}, "work_function_eV": {"clean": 4.84, "with_it": 5.31}, "d_band_centre_of_the_bonded_atoms_when_clean_eV": -0.21, "largest_move_of_a_slab_atom_Å": 0.06, "wavenumbers_cm-1": "434i 64 70 113 148 232 265 821 1581", "structure_Å": "Al1 0.00 0.00 2.13; F2 0.11 -0.07 3.79; H3 -1.72 1.30 1.72; Mo(s) -0.29 -1.77 0.00; Mo(s) -1.23 0.85 0.05; Mo(s) 1.55 0.82 0.00"}}, "run_times": ["a search for a fragment's poses with the learned potential PET-MAD (67 atoms): 119 s on 16 vCPUs (Intel Xeon).", "a search for a step's saddles with the learned potential PET-MAD (67 atoms): 400 s on 16 vCPUs (Intel Xeon).", "rev-vdW-DF2 search for a saddle and its ends in our DFT code, with the learned potential PET-MAD choosing the steps, 2 runs (67 atoms): 315 to 1,128 s each on 16 vCPUs (Intel Xeon).", "rev-vdW-DF2 relaxation of a slab in our DFT code (64 atoms): 29 s on 16 vCPUs (AMD EPYC).", "rev-vdW-DF2 single point on a slab in our DFT code, with a search for lower electronic states, 3 runs (64 to 67 atoms): 19 to 707 s each on 16 vCPUs (AMD EPYC, Intel Xeon).", "r²SCAN+rVV10 single point on a slab in our DFT code, with a search for lower electronic states, 2 runs (64 to 67 atoms): 123 to 129 s each on 16 vCPUs (AMD EPYC).", "optB88-vdW single point on a slab in our DFT code, with a search for lower electronic states, 2 runs (64 to 67 atoms): 37 to 52 s each on 16 vCPUs (AMD EPYC).", "RPBE single point on a slab in our DFT code, with a search for lower electronic states, 2 runs (64 to 67 atoms): 32 to 89 s each on 16 vCPUs (AMD EPYC, Intel Xeon).", "searches for saddles and their ends with a learned potential, and not DFT (67 atoms): 21 s on one shared H100.", "rev-vdW-DF2 force constants of an adsorbate by finite differences in our DFT code (67 atoms): 219 s on 16 vCPUs (AMD EPYC)."]}